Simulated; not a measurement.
{"formula": "Pd2PtSn", "space_group": "P4/mmm", "property": "orbital make-up of the electronic states", "method": {"name": "r²SCAN, with Löwdin's projections of the states", "program": "our DFT code", "known_error": "In our tests on 61 crystals, our DFT code and VASP agreed within 0.05 eV on a centre and 1 point on a share nine times in ten, but another choice of orbitals often changes a share by 10 to 60% of itself, and typically moves a centre by 0.1 eV, or by 0.3 for an early metal's d and 0.7 for a metal's p."}, "notes": ["Our DFT code projects the states on free atoms' orbitals, made orthogonal by Löwdin's method, and our own script averages over energy, so counts and shares are approximate.", "A shell's centre is the mean energy of the middle 80% of its filled states, over all its element's atoms, and its marks are the means around their 10% and 90% points. Its count includes its share of the bonds, so a formally empty shell has one too.", "Energies are from the Fermi level, and states are counted down to −12 eV, or −17 for Sn 5s and Sn 5p. A shell may have gaps between its marks, so its centre is a mean and needn't be a level. Weight in a distant band can pull a mark far out, and the centre too.", "Densities of states are of both spins, and are converged to about 5%, except beside narrow peaks and in dips. Those at the Fermi level are averaged over about 0.1 eV, so beside a steep edge they take in its tail.", "The rest of the states lies in shells that aren't named, such as most elements' outer s, or in no orbital, as between the atoms. Most metals' empty p shells aren't projected on, so their neighbours' counts and shares take in part of that weight.", "These states are calculated without spin–orbit coupling, which would split Pt 5d and Sn 5p."], "values": {"filled_shells": {"Pd 4d": {"electrons_per_atom": 9.3, "centre_eV": -2.88, "lower_mark_eV": -5.0, "upper_mark_eV": -1.0}, "Pt 5d": {"electrons_per_atom": 9.1, "centre_eV": -3.07, "lower_mark_eV": -5.1, "upper_mark_eV": -1.0}, "Sn 5s": {"electrons_per_atom": 1.4, "centre_eV": -7.69, "lower_mark_eV": -9.9, "upper_mark_eV": -1.0}, "Sn 5p": {"electrons_per_atom": 2.4, "centre_eV": -4.64, "lower_mark_eV": -6.5, "upper_mark_eV": -1.8}}, "states_at_the_fermi_level_per_eV_per_atom": 0.2, "mean_states_per_eV_per_atom_in_ranges_from_the_fermi_level": {"−1.5 to 0 eV": 0.98, "−0.3 to 0 eV": 0.34, "0 to 0.3 eV": 0.13, "0 to 1.5 eV": 0.34}, "shares_at_the_fermi_level_percent": {"Pd 4d": 51, "Pt 5d": 40, "Sn 5p": 6, "the rest": 3}, "states_at_the_fermi_level_per_eV_per_atom_of_its_element": {"Pd 4d": 0.2, "Pt 5d": 0.31, "Sn 5s": 0.001, "Sn 5p": 0.049}}, "structure": {"cell": {"a": 3.991, "c": 4.043}, "sites": [["Pd", "2e", 0, 0.5, 0.5], ["Pt", "1a", 0, 0, 0], ["Sn", "1c", 0.5, 0.5, 0]], "relaxed_in": "r²SCAN", "starting_structure": "a calculated one from the Alexandria database"}, "ground_state": {"method": "r²SCAN", "program": "our DFT code", "energy_above_hull_meV_per_atom": 0, "magnetic_order": "none"}, "notes_on_the_results": {"notes": ["Within 1.5 eV of the Fermi level the density of states, per eV and atom and averaged over about 0.1 eV, is highest (1.94) at the lower end of that range. Within 1.5 eV of the Fermi level it is lowest (0.11) at +0.15 eV."]}, "run_times": {"this_property": ["Our DFT code, r²SCAN single point with density of states (4 atoms, 9×9×9 k-mesh, 4,624-point k-mesh for the density of states): 20 s on 4 vCPUs (AMD EPYC)."]}}